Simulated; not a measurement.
{"material": "amorphous Ca₂Ga₂O₅ on Si", "family": "amorphous insulators on silicon, germanium and other cubic channels", "design": {"channel": "Si", "host": "Ga", "guest": "Ca", "share": 0.5, "nitrogen": 0}, "what": "one periodic stack of amorphous Ca₂Ga₂O₅ and Si(001), with two interfaces", "formula": "Ca28Ga28O86Si88", "method": "A stack is periodic, with two abrupt interfaces on Si(001), and has no native oxide, interlayer, hydrogen or fixed charge. The insulator has just enough extra anions to take the electrons of the faces' cut bonds. The insulator was melted and quenched between the faces by the learned potential PET-MAD, with every mass set to 25 u, under restraints that keep the channel whole, its back bonds free of anions, the anions apart and the film unpolarised. Then r²SCAN relaxed it for up to about eight steps at one k-point, with the channel's inner planes held, and lined up the two sides by the potentials at their atoms. The insulator's edges are medians over 6 cells of the glass alone, which PET-MAD quenched and r²SCAN relaxed. They are from PBE0 with 1/ε∞ of exact exchange, in one snapshot of PET-MAD's zero-point and 300 K vibrations. The channel's edges are HSE06's at r²SCAN's lattice, with the valence edge raised as spin–orbit coupling raises r²SCAN's. The code is our DFT code, but for the channel's lattice and spin–orbit shift and the glass's ε∞, which are VASP's.", "check_against_measurements": {"summary": "This method failed its check, against internal photoemission from one group on 12 channels and photoemission from seven groups on silicon. Between channels, a change in the insulator's conduction edge over the channel's valence edge was 0.68 eV off (root mean square), where 0.5 was allowed and predicting no change gives 0.70. A change of insulator was 0.69 eV off for electrons, against 0.64, and 0.87 for holes, against 0.92. Without silica, both were about twice as far off as predicting no change. Against internal photoemission, the conduction edges of insulators other than silica lay 0.5 eV too low on silicon, on average, and 0.5 eV too high on germanium. Barriers for holes were 0.7 eV too high on average, and Al₂O₃'s and HfO₂'s on silicon 0.9 to 2.3 eV too high. Nine of the alloy channels weren't compared, SiGe among them. The channel's gap, which the barrier for electrons subtracts, is unchecked, as are the density, the permittivity and the bonds.", "properties": {}}, "caveats": ["The potential feels no long-range field, and it sets where the ions near the interface end up, and so the interface's dipole. Melting eight pairs again in r²SCAN moved their mean barriers by up to 0.7 eV, and the standard errors leave that out.", "A stack has a gap if r²SCAN gives it over 0.3 eV at its one k-point. The others are averaged in, and the mean is unsound if they are the majority.", "By our own rule, a cell is partly crystallised if its cations' strongest Bragg peak is over half a perfect crystal's. Glassy ones have 0.15 to 0.4 of it, and some lie between.", "The hybrid's gaps of these glasses can miss those of real films by about 2 eV either way. Silica's is 9.9 eV against a measured 8.9 (Afanas'ev and Stesmans, 2000)."], "this_stack": {"electron_barrier_ev": 0.622, "hole_barrier_ev": 3.581, "r2scan_gap_at_one_k_point_ev": 1.278}, "mean_of_all_stacks": {"electron_barrier_ev": 0.701, "hole_barrier_ev": 3.503, "percent_with_a_gap": 100.0}, "partly_crystallised": false, "strongest_bragg_peak_of_the_cations": 0.188, "mean_atom_of_the_channel_faces": {"bonds_to_insulator_anions": 2.0, "bonds_to_insulator_cations": 0.0, "bonds_along_the_face": 0.0, "share_with_under_four_bonds": 0.0}, "largest_force_left_ev_angstrom": 0.067, "quench_ps": 13.8, "structure_from_learned_potential": {"lattice_angstrom": [[10.88, 0.0, 0.0], [0.0, 10.88, 0.0], [0.0, 0.0, 32.504]], "sites_fractional": [["Si", 0.0095, 0.0222, 0.4178], ["Si", 0.226, 0.2248, 0.4212], ["Si", 0.0167, 0.5262, 0.42], ["Si", 0.229, 0.7334, 0.4198], ["Si", 0.518, 0.0294, 0.4219], ["Si", 0.7386, 0.2209, 0.4148], ["Si", 0.517, 0.5233, 0.4222], ["Si", 0.7392, 0.7199, 0.4179], ["Si", 0.1236, 0.3753, 0.3805], ["Si", 0.3739, 0.127, 0.378], ["Si", 0.1211, 0.8748, 0.3781], ["Si", 0.3718, 0.6231, 0.3788], ["Si", 0.6239, 0.3754, 0.3803], ["Si", 0.8746, 0.1202, 0.3719], ["Si", 0.6262, 0.8761, 0.3814], ["Si", 0.8752, 0.6189, 0.3743], ["Si", 0.0013, 0.2543, 0.3349], ["Si", 0.2504, 0.9981, 0.3359], ["Si", 0.9986, 0.7512, 0.3347], ["Si", 0.2496, 0.4962, 0.3363], ["Si", 0.4987, 0.253, 0.3362], ["Si", 0.7466, 0.993, 0.3343], ["Si", 0.4993, 0.752, 0.3372], ["Si", 0.7474, 0.4942, 0.3348], ["Si", 0.125, 0.125, 0.2929], ["Si", 0.375, 0.375, 0.2929], ["Si", 0.125, 0.625, 0.2929], ["Si", 0.375, 0.875, 0.2929], ["Si", 0.625, 0.125, 0.2929], ["Si", 0.875, 0.375, 0.2929], ["Si", 0.625, 0.625, 0.2929], ["Si", 0.875, 0.875, 0.2929], ["Si", 0.0, 0.0, 0.251], ["Si", 0.25, 0.25, 0.251], ["Si", 0.0, 0.5, 0.251], ["Si", 0.25, 0.75, 0.251], ["Si", 0.5, 0.0, 0.251], ["Si", 0.75, 0.25, 0.251], ["Si", 0.5, 0.5, 0.251], ["Si", 0.75, 0.75, 0.251], ["Si", 0.125, 0.375, 0.2092], ["Si", 0.375, 0.125, 0.2092], ["Si", 0.125, 0.875, 0.2092], ["Si", 0.375, 0.625, 0.2092], ["Si", 0.625, 0.375, 0.2092], ["Si", 0.875, 0.125, 0.2092], ["Si", 0.625, 0.875, 0.2092], ["Si", 0.875, 0.625, 0.2092], ["Si", 0.0, 0.25, 0.1674], ["Si", 0.25, 0.0, 0.1674], ["Si", 0.0, 0.75, 0.1674], ["Si", 0.25, 0.5, 0.1674], ["Si", 0.5, 0.25, 0.1674], ["Si", 0.75, 0.0, 0.1674], ["Si", 0.5, 0.75, 0.1674], ["Si", 0.75, 0.5, 0.1674], ["Si", 0.125, 0.125, 0.1255], ["Si", 0.375, 0.375, 0.1255], ["Si", 0.125, 0.625, 0.1255], ["Si", 0.375, 0.875, 0.1255], ["Si", 0.625, 0.125, 0.1255], ["Si", 0.875, 0.375, 0.1255], ["Si", 0.625, 0.625, 0.1255], ["Si", 0.875, 0.875, 0.1255], ["Si", 0.0072, 0.9944, 0.0829], ["Si", 0.2571, 0.2452, 0.0837], ["Si", 0.0019, 0.5007, 0.0837], ["Si", 0.2517, 0.7489, 0.0789], ["Si", 0.5032, 0.9982, 0.0823], ["Si", 0.7511, 0.2495, 0.0826], ["Si", 0.4977, 0.5032, 0.0825], ["Si", 0.7511, 0.7504, 0.0841], ["Si", 0.1325, 0.3759, 0.0444], ["Si", 0.3831, 0.122, 0.039], ["Si", 0.129, 0.8766, 0.0346], ["Si", 0.38, 0.6242, 0.0348], ["Si", 0.6269, 0.38, 0.0413], ["Si", 0.883, 0.1225, 0.0429], ["Si", 0.633, 0.877, 0.0407], ["Si", 0.8831, 0.6326, 0.0424], ["Si", 0.0234, 0.2371, 0.0035], ["Si", 0.2377, 0.0292, 0.9928], ["Si", 0.9791, 0.7671, 0.9937], ["Si", 0.2697, 0.4668, 0.9968], ["Si", 0.4906, 0.2698, 0.998], ["Si", 0.7789, 0.985, 0.9993], ["Si", 0.5334, 0.7381, 0.996], ["Si", 0.74, 0.5267, 0.0028], ["Ga", 0.1318, 0.5613, 0.5853], ["Ga", 0.0316, 0.1808, 0.8651], ["O", 0.1956, 0.3452, 0.6712], ["O", 0.286, 0.1988, 0.557], ["Ca", 0.3705, 0.2238, 0.6979], ["Ga", 0.5473, 0.3488, 0.6005], ["O", 0.6943, 0.6741, 0.7123], ["O", 0.2867, 0.507, 0.6004], ["O", 0.3317, 0.0969, 0.6408], ["Ca", 0.4077, 0.7249, 0.6877], ["O", 0.9227, 0.8811, 0.836], ["Ga", 0.4041, 0.1176, 0.5889], ["O", 0.1798, 0.9127, 0.5403], ["O", 0.2187, 0.6093, 0.6759], ["O", 0.1869, 0.554, 0.8418], ["O", 0.9693, 0.4602, 0.711], ["Ga", 0.0757, 0.4364, 0.8272], ["Ca", 0.964, 0.8706, 0.5988], ["Ga", 0.6095, 0.7296, 0.7631], ["O", 0.986, 0.7561, 0.6892], ["O", 0.9126, 0.8437, 0.5324], ["O", 0.4373, 0.9734, 0.5585], ["O", 0.5541, 0.1306, 0.7178], ["Ca", 0.0024, 0.4924, 0.9353], ["Ca", 0.2883, 0.7054, 0.8107], ["O", 0.4578, 0.9948, 0.4665], ["Ca", 0.7997, 0.2314, 0.5992], ["Ga", 0.1121, 0.1876, 0.7682], ["O", 0.4723, 0.488, 0.4693], ["O", 0.1319, 0.5233, 0.5306], ["O", 0.555, 0.2485, 0.9527], ["O", 0.7819, 0.7795, 0.6247], ["O", 0.3686, 0.3358, 0.8837], ["Ga", 0.5114, 0.3537, 0.9097], ["Ga", 0.5918, 0.4786, 0.5117], ["Ga", 0.7827, 0.7277, 0.5143], ["Ga", 0.0626, 0.9391, 0.8121], ["O", 0.1041, 0.7221, 0.6002], ["O", 0.8204, 0.7382, 0.4588], ["Ga", 0.6543, 0.0348, 0.685], ["Ga", 0.0266, 0.3834, 0.6646], ["Ga", 0.3055, 0.8535, 0.5702], ["Ca", 0.3576, 0.9612, 0.766], ["Ga", 0.8959, 0.3499, 0.749], ["Ga", 0.1067, 0.8114, 0.7283], ["O", 0.6322, 0.1262, 0.4352], ["O", 0.8375, 0.2557, 0.4495], ["O", 0.2199, 0.8949, 0.8173], ["O", 0.6645, 0.8756, 0.7889], ["Ca", 0.684, 0.4251, 0.8147], ["O", 0.1331, 0.1425, 0.9867], ["O", 0.4395, 0.0429, 0.825], ["Ca", 0.9001, 0.6248, 0.7494], ["Ga", 0.6135, 0.2206, 0.7627], ["O", 0.2519, 0.8766, 0.7054], ["O", 0.406, 0.5005, 0.7062], ["O", 0.1208, 0.6741, 0.7603], ["Ga", 0.8172, 0.266, 0.5042], ["Ga", 0.4295, 0.5955, 0.5841], ["O", 0.6922, 0.1266, 0.8021], ["O", 0.279, 0.7869, 0.4628], ["O", 0.6438, 0.6351, 0.9873], ["Ga", 0.5991, 0.998, 0.8259], ["O", 0.194, 0.1369, 0.8715], ["O", 0.971, 0.2482, 0.6385], ["O", 0.0138, 0.5151, 0.6262], ["O", 0.9574, 0.4781, 0.462], ["O", 0.9716, 0.2052, 0.7352], ["Ca", 0.6056, 0.4649, 0.6893], ["Ca", 0.9385, 0.0739, 0.6814], ["O", 0.2884, 0.0144, 0.9472], ["O", 0.695, 0.4026, 0.6206], ["O", 0.1271, 0.111, 0.4328], ["O", 0.9715, 0.3028, 0.9629], ["Ca", 0.8395, 0.9457, 0.9069], ["O", 0.7977, 0.1115, 0.5285], ["O", 0.8779, 0.8779, 0.9809], ["Ca", 0.3191, 0.5591, 0.8973], ["O", 0.3395, 0.8388, 0.625], ["O", 0.4997, 0.5154, 0.9285], ["O", 0.7849, 0.4783, 0.9564], ["O", 0.8824, 0.6066, 0.5408], ["O", 0.09, 0.9993, 0.6376], ["Ga", 0.7384, 0.8053, 0.6793], ["O", 0.4438, 0.7513, 0.7584], ["Ca", 0.5711, 0.8442, 0.6048], ["O", 0.6159, 0.6373, 0.432], ["O", 0.6679, 0.389, 0.8857], ["Ga", 0.0741, 0.6609, 0.6547], ["Ca", 0.3457, 0.241, 0.8218], ["Ga", 0.9685, 0.481, 0.5177], ["Ca", 0.2665, 0.0583, 0.4998], ["Ca", 0.5888, 0.0884, 0.5174], ["O", 0.5094, 0.325, 0.788], ["O", 0.0109, 0.6941, 0.9527], ["O", 0.6809, 0.8853, 0.5102], ["O", 0.3836, 0.7158, 0.5479], ["O", 0.9218, 0.4479, 0.7958], ["O", 0.7881, 0.9443, 0.7098], ["O", 0.4989, 0.799, 0.9525], ["O", 0.4461, 0.3509, 0.6448], ["Ga", 0.2445, 0.9498, 0.6542], ["Ca", 0.1542, 0.1913, 0.6137], ["O", 0.7533, 0.0913, 0.6443], ["O", 0.4828, 0.4496, 0.5567], ["O", 0.5777, 0.8852, 0.6713], ["O", 0.3647, 0.35, 0.9858], ["O", 0.7072, 0.6191, 0.7923], ["Ga", 0.6639, 0.5373, 0.9199], ["Ca", 0.8386, 0.003, 0.7764], ["O", 0.7387, 0.0525, 0.9579], ["O", 0.537, 0.6391, 0.6238], ["O", 0.9438, 0.9773, 0.4595], ["O", 0.2063, 0.4851, 0.9519], ["Ca", 0.228, 0.2482, 0.9272], ["Ca", 0.3119, 0.9642, 0.878], ["Ca", 0.7642, 0.7577, 0.8382], ["O", 0.8982, 0.1265, 0.8914], ["O", 0.0288, 0.9372, 0.7542], ["Ca", 0.7839, 0.244, 0.9327], ["O", 0.927, 0.3333, 0.5397], ["O", 0.6881, 0.6834, 0.8956], ["O", 0.4035, 0.7499, 0.8708], ["O", 0.7273, 0.3428, 0.7418], ["Ca", 0.7609, 0.5856, 0.5987], ["O", 0.6422, 0.9139, 0.874], ["O", 0.6618, 0.3289, 0.5111], ["Ca", 0.2056, 0.4976, 0.738], ["Ga", 0.8367, 0.9657, 0.503], ["Ga", 0.5458, 0.7846, 0.8984], ["O", 0.1169, 0.6353, 0.434], ["Ca", 0.489, 0.7829, 0.4906], ["O", 0.638, 0.6355, 0.5267], ["Ca", 0.0952, 0.7554, 0.5061], ["Ga", 0.3167, 0.4663, 0.6578], ["O", 0.2628, 0.1393, 0.7506], ["O", 0.0362, 0.3535, 0.8749], ["Ca", 0.3018, 0.3821, 0.52], ["O", 0.5555, 0.1899, 0.5809], ["O", 0.2793, 0.2575, 0.4661], ["O", 0.1624, 0.3434, 0.7874], ["O", 0.0236, 0.1127, 0.8109]]}, "structure_after_r2scan": {"lattice_angstrom": [[10.88, 0.0, 0.0], [0.0, 10.88, 0.0], [0.0, 0.0, 32.504]], "sites_fractional": [["Si", 0.0081, 0.0241, 0.4186], ["Si", 0.2271, 0.2249, 0.4203], ["Si", 0.0153, 0.5271, 0.4178], ["Si", 0.2244, 0.7355, 0.4197], ["Si", 0.5135, 0.0297, 0.4208], ["Si", 0.7323, 0.2228, 0.4154], ["Si", 0.5161, 0.5328, 0.4224], ["Si", 0.7413, 0.7247, 0.4181], ["Si", 0.1247, 0.3763, 0.3802], ["Si", 0.3723, 0.1274, 0.3768], ["Si", 0.1179, 0.8766, 0.3781], ["Si", 0.3705, 0.6275, 0.3789], ["Si", 0.6209, 0.3792, 0.3814], ["Si", 0.8719, 0.1229, 0.3733], ["Si", 0.6263, 0.8781, 0.3816], ["Si", 0.8732, 0.6214, 0.3737], ["Si", 0.001, 0.2539, 0.3352], ["Si", 0.249, 0.9978, 0.3354], ["Si", 0.9982, 0.7517, 0.3342], ["Si", 0.2504, 0.4974, 0.336], ["Si", 0.4992, 0.2541, 0.3359], ["Si", 0.7473, 0.9945, 0.3344], ["Si", 0.5004, 0.753, 0.3369], ["Si", 0.7464, 0.4944, 0.3348], ["Si", 0.125, 0.125, 0.2929], ["Si", 0.375, 0.375, 0.2929], ["Si", 0.125, 0.625, 0.2929], ["Si", 0.375, 0.875, 0.2929], ["Si", 0.625, 0.125, 0.2929], ["Si", 0.875, 0.375, 0.2929], ["Si", 0.625, 0.625, 0.2929], ["Si", 0.875, 0.875, 0.2929], ["Si", 0.0, 0.0, 0.251], ["Si", 0.25, 0.25, 0.251], ["Si", 0.0, 0.5, 0.251], ["Si", 0.25, 0.75, 0.251], ["Si", 0.5, 0.0, 0.251], ["Si", 0.75, 0.25, 0.251], ["Si", 0.5, 0.5, 0.251], ["Si", 0.75, 0.75, 0.251], ["Si", 0.125, 0.375, 0.2092], ["Si", 0.375, 0.125, 0.2092], ["Si", 0.125, 0.875, 0.2092], ["Si", 0.375, 0.625, 0.2092], ["Si", 0.625, 0.375, 0.2092], ["Si", 0.875, 0.125, 0.2092], ["Si", 0.625, 0.875, 0.2092], ["Si", 0.875, 0.625, 0.2092], ["Si", 0.0, 0.25, 0.1674], ["Si", 0.25, 0.0, 0.1674], ["Si", 0.0, 0.75, 0.1674], ["Si", 0.25, 0.5, 0.1674], ["Si", 0.5, 0.25, 0.1674], ["Si", 0.75, 0.0, 0.1674], ["Si", 0.5, 0.75, 0.1674], ["Si", 0.75, 0.5, 0.1674], ["Si", 0.125, 0.125, 0.1255], ["Si", 0.375, 0.375, 0.1255], ["Si", 0.125, 0.625, 0.1255], ["Si", 0.375, 0.875, 0.1255], ["Si", 0.625, 0.125, 0.1255], ["Si", 0.875, 0.375, 0.1255], ["Si", 0.625, 0.625, 0.1255], ["Si", 0.875, 0.875, 0.1255], ["Si", 0.0063, 0.9945, 0.083], ["Si", 0.2563, 0.2456, 0.084], ["Si", 0.0004, 0.5015, 0.0843], ["Si", 0.25, 0.7492, 0.0795], ["Si", 0.502, 0.998, 0.0828], ["Si", 0.7501, 0.2495, 0.0833], ["Si", 0.4967, 0.5032, 0.0827], ["Si", 0.7498, 0.7503, 0.0843], ["Si", 0.1281, 0.3748, 0.0455], ["Si", 0.3807, 0.1205, 0.0395], ["Si", 0.1259, 0.8746, 0.0348], ["Si", 0.3753, 0.6228, 0.0355], ["Si", 0.625, 0.3778, 0.0418], ["Si", 0.8786, 0.1214, 0.0439], ["Si", 0.6287, 0.8752, 0.0411], ["Si", 0.8802, 0.6306, 0.0427], ["Si", 0.0186, 0.2363, 0.0051], ["Si", 0.2337, 0.0284, 0.9946], ["Si", 0.9743, 0.7654, 0.9945], ["Si", 0.2642, 0.4653, 0.9983], ["Si", 0.4858, 0.2697, 0.9994], ["Si", 0.7747, 0.9832, 0.0008], ["Si", 0.5276, 0.7353, 0.9973], ["Si", 0.7353, 0.5256, 0.0037], ["Ga", 0.109, 0.5641, 0.5817], ["Ga", 0.0173, 0.1792, 0.8657], ["O", 0.1703, 0.3423, 0.6679], ["O", 0.2694, 0.197, 0.5561], ["Ca", 0.3543, 0.2307, 0.6982], ["Ga", 0.5292, 0.3513, 0.5976], ["O", 0.673, 0.6735, 0.7117], ["O", 0.2614, 0.5096, 0.6005], ["O", 0.3125, 0.0996, 0.6402], ["Ca", 0.382, 0.7327, 0.6864], ["O", 0.9032, 0.8791, 0.836], ["Ga", 0.387, 0.1174, 0.5883], ["O", 0.1631, 0.9092, 0.5375], ["O", 0.2036, 0.606, 0.6768], ["O", 0.1685, 0.5508, 0.8438], ["O", 0.9494, 0.456, 0.7097], ["Ga", 0.0575, 0.435, 0.8273], ["Ca", 0.9448, 0.8672, 0.5998], ["Ga", 0.5896, 0.7261, 0.7623], ["O", 0.9698, 0.7506, 0.6884], ["O", 0.887, 0.8637, 0.5351], ["O", 0.4212, 0.9748, 0.5575], ["O", 0.5333, 0.1266, 0.7192], ["Ca", 0.9957, 0.4908, 0.9355], ["Ca", 0.2682, 0.7011, 0.8109], ["O", 0.4483, 0.9961, 0.4649], ["Ca", 0.7741, 0.2284, 0.5982], ["Ga", 0.095, 0.185, 0.7683], ["O", 0.4649, 0.5076, 0.4699], ["O", 0.1217, 0.4961, 0.5313], ["O", 0.5486, 0.2477, 0.9539], ["O", 0.7604, 0.7662, 0.6234], ["O", 0.3583, 0.332, 0.8854], ["Ga", 0.5028, 0.3514, 0.9105], ["Ga", 0.5784, 0.4885, 0.5129], ["Ga", 0.7746, 0.7387, 0.514], ["Ga", 0.0434, 0.9354, 0.812], ["O", 0.0882, 0.7214, 0.6008], ["O", 0.8259, 0.7431, 0.4592], ["Ga", 0.6309, 0.0324, 0.6846], ["Ga", 0.003, 0.3823, 0.6621], ["Ga", 0.2891, 0.8542, 0.5675], ["Ca", 0.3383, 0.9604, 0.766], ["Ga", 0.8787, 0.3468, 0.7487], ["Ga", 0.0878, 0.8083, 0.7276], ["O", 0.6256, 0.1274, 0.4358], ["O", 0.8272, 0.2535, 0.4521], ["O", 0.201, 0.8917, 0.818], ["O", 0.6439, 0.8713, 0.7886], ["Ca", 0.6701, 0.4225, 0.8149], ["O", 0.1282, 0.1407, 0.9892], ["O", 0.4203, 0.0386, 0.8254], ["Ca", 0.8786, 0.6222, 0.7476], ["Ga", 0.5952, 0.2179, 0.7638], ["O", 0.2298, 0.8797, 0.7043], ["O", 0.3766, 0.4664, 0.7081], ["O", 0.1046, 0.6718, 0.76], ["Ga", 0.7904, 0.2787, 0.505], ["Ga", 0.4041, 0.5941, 0.5864], ["O", 0.6742, 0.1202, 0.8025], ["O", 0.27, 0.7935, 0.4629], ["O", 0.6381, 0.633, 0.988], ["Ga", 0.5799, 0.9935, 0.8258], ["O", 0.1797, 0.1367, 0.8728], ["O", 0.9473, 0.2473, 0.6362], ["O", 0.9916, 0.5169, 0.6245], ["O", 0.9501, 0.4736, 0.4585], ["O", 0.9545, 0.2016, 0.7355], ["Ca", 0.5741, 0.4786, 0.6823], ["Ca", 0.9155, 0.0777, 0.68], ["O", 0.2808, 0.0174, 0.9479], ["O", 0.6758, 0.4087, 0.6177], ["O", 0.1248, 0.1141, 0.4336], ["O", 0.9671, 0.3009, 0.964], ["Ca", 0.8218, 0.9421, 0.9077], ["O", 0.7799, 0.1218, 0.5288], ["O", 0.8726, 0.8761, 0.9822], ["Ca", 0.3081, 0.5536, 0.8981], ["O", 0.3158, 0.8421, 0.6233], ["O", 0.4905, 0.5134, 0.9294], ["O", 0.7784, 0.4768, 0.9569], ["O", 0.9051, 0.6318, 0.5356], ["O", 0.0681, 0.0023, 0.6369], ["Ga", 0.715, 0.8018, 0.6771], ["O", 0.4235, 0.7475, 0.7572], ["Ca", 0.5478, 0.8262, 0.6025], ["O", 0.6193, 0.6424, 0.4344], ["O", 0.6582, 0.3877, 0.8864], ["Ga", 0.0614, 0.6581, 0.654], ["Ca", 0.329, 0.2388, 0.8234], ["Ga", 0.9605, 0.4874, 0.5131], ["Ca", 0.255, 0.0552, 0.4971], ["Ca", 0.5702, 0.094, 0.5153], ["O", 0.4959, 0.32, 0.792], ["O", 0.005, 0.6924, 0.9533], ["O", 0.6676, 0.8908, 0.5043], ["O", 0.391, 0.7238, 0.5508], ["O", 0.9074, 0.4489, 0.7947], ["O", 0.7669, 0.94, 0.7081], ["O", 0.4905, 0.7959, 0.9538], ["O", 0.4257, 0.3519, 0.6413], ["Ga", 0.2231, 0.9536, 0.6527], ["Ca", 0.1356, 0.1938, 0.612], ["O", 0.73, 0.0952, 0.6452], ["O", 0.4653, 0.4586, 0.5564], ["O", 0.5565, 0.8837, 0.6687], ["O", 0.3601, 0.3496, 0.9874], ["O", 0.6882, 0.617, 0.7917], ["Ga", 0.6551, 0.5352, 0.9208], ["Ca", 0.8181, 0.9981, 0.7752], ["O", 0.7311, 0.0508, 0.9596], ["O", 0.4913, 0.6311, 0.6323], ["O", 0.9498, 0.9763, 0.4627], ["O", 0.199, 0.4832, 0.9535], ["Ca", 0.2225, 0.2393, 0.9296], ["Ca", 0.2946, 0.9597, 0.8787], ["Ca", 0.7453, 0.7555, 0.8378], ["O", 0.8881, 0.1213, 0.8933], ["O", 0.0077, 0.9304, 0.7547], ["Ca", 0.7775, 0.2426, 0.9343], ["O", 0.8813, 0.3652, 0.5419], ["O", 0.6752, 0.6818, 0.8961], ["O", 0.388, 0.7458, 0.8718], ["O", 0.711, 0.3373, 0.7445], ["Ca", 0.7853, 0.5682, 0.5928], ["O", 0.6242, 0.9107, 0.874], ["O", 0.6315, 0.3314, 0.5101], ["Ca", 0.1815, 0.4901, 0.7375], ["Ga", 0.8203, 0.9797, 0.5011], ["Ga", 0.5311, 0.7805, 0.8993], ["O", 0.1117, 0.6376, 0.4344], ["Ca", 0.4737, 0.7897, 0.4874], ["O", 0.6499, 0.6313, 0.5325], ["Ca", 0.0499, 0.7884, 0.4951], ["Ga", 0.2944, 0.4621, 0.6568], ["O", 0.2457, 0.1388, 0.7506], ["O", 0.0134, 0.3519, 0.8743], ["Ca", 0.2931, 0.378, 0.5187], ["O", 0.5381, 0.1913, 0.5798], ["O", 0.2829, 0.2542, 0.4654], ["O", 0.145, 0.3399, 0.7885], ["O", 0.0089, 0.1095, 0.8114]]}, "definitions": "The barrier for holes is the channel's valence edge less the insulator's, and that for electrons is the insulator's conduction edge less the channel's. By our own rule, the glass's valence edge passes over one filled level for every 20 anions, which in oxides usually puts it 0.2 to 0.7 eV under the highest, and with nitrogen can put it further. Its conduction edge passes over up to as many empty levels that are spread over fewer than ten atoms.", "run_times": ["r²SCAN and HSE06 on the channel's crystal in our DFT code (8 atoms): 26 s on 16 vCPUs (Intel Xeon).", "melt, quench and vibrations of the glass with PET-MAD, 6 runs (117 atoms): 2,626 to 3,286 s each on 4 vCPUs (AMD EPYC).", "r²SCAN relaxation of the glass in our DFT code, 6 runs (117 atoms): 103 to 549 s each on 16 vCPUs (AMD EPYC, Intel Xeon).", "levels of the glass in our DFT code, once with HSE06 and twice with dielectric-dependent PBE0, 6 runs (117 atoms): 407 to 944 s each on 16 vCPUs (AMD EPYC, Intel Xeon).", "melt and quench of the insulator on the channel with PET-MAD, 10 runs (230 atoms): 613 to 1,290 s each on 16 vCPUs (AMD EPYC, Intel Xeon).", "r²SCAN relaxation of the stack in our DFT code, 10 runs (230 atoms): 134 to 285 s each on 16 vCPUs (AMD EPYC, Intel Xeon)."]}